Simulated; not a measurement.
{"formula": "Bi4MgO9", "space_group": "P2/c", "property": "spin–orbit splittings at the band edges", "method": {"name": "r²SCAN with spin–orbit coupling", "program": "dft", "known_error": "In our tests on 11 semiconductors with no atom heavier than tellurium, r²SCAN's split-off energies were typically 5% under the measured ones (in Carrier and Wei, arXiv:cond-mat/0403409), while its gaps are usually too narrow, and its spin splittings have had only one test against measurement (Sakano et al., arXiv:1205.3005)."}, "notes": ["The bands, and so the gap, were made self-consistent with spin–orbit coupling, with no atom moved.", "The crystal has an inversion, which with time reversal keeps every level twofold, so no band's spins are split.", "Coordinates of k are in the reciprocal axes of the conventional cell.", "The remaining notes are on the crystal's structure and ground state.", "The gap in r²SCAN is typically 20 to 30% too narrow, by our tests."], "values": {"r²SCAN_gap_without_the_coupling_eV": 1.59, "r²SCAN_gap_with_the_coupling_eV": 1.59, "valence_top_at": "zone-boundary point k = (0, 0.5, 0)", "conduction_bottom_at": "zone-boundary point k = (0.5, 0.5, 0)", "valence_spin_splitting_meV": 0, "valence_spin_splitting_coefficient_α_eV_Å": 0, "conduction_spin_splitting_meV": 0, "conduction_spin_splitting_coefficient_α_eV_Å": 0}, "structure": {"cell": {"a": 8.258, "b": 5.659, "c": 11.153, "beta": 130.19}, "sites": [["Bi", "4g", 0.2007, 0.1928, 0.0534], ["Bi", "4g", 0.3741, 0.2682, 0.8515], ["Mg", "2e", 0, 0.2687, 0.25], ["O", "2f", 0.5, 0.0618, 0.25], ["O", "4g", 0.1282, 0.1391, 0.6141], ["O", "4g", 0.1875, 0.3842, 0.2022], ["O", "4g", 0.2405, 0.0095, 0.4132], ["O", "4g", 0.2566, 0.4631, 0.9566]], "relaxed_in": "r²SCAN", "starting_structure": "a calculated one from the Materials Project"}, "ground_state": {"method": "r²SCAN", "program": "dft", "energy_above_hull_meV_per_atom": 68, "magnetic_order": "none"}, "notes_on_the_results": {"notes": ["Without the coupling, neither edge is a threefold level that lies clear of the other bands, so no split-off energy is given."]}, "run_times": {"this_property": ["r²SCAN+SOC single point with band energies (28 atoms, 24 k-points, with a search for the band edges over many further k-points): 31 s on 16 vCPUs (AMD EPYC)."]}}